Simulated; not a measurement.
{"formula": "HfN", "space_group": "Fm-3m", "property": "the elastic constants, and the bulk, shear and Young's moduli", "method": {"name": "small strains, starting from the crystal as relaxed in rev-vdW-DF2", "program": "VASP 6.6.1", "run_in": "rev-vdW-DF2", "as_run": ["VASP strained the relaxed crystal, in rev-vdW-DF2."], "in_general": "The cell is strained slightly along each independent direction, its atoms are relaxed, and the elastic constants are read from the stresses, in the ground state's own method and magnetic order. The moduli are Hill's means for a dense polycrystal at 0 K. They say how a perfect crystal gives at first, and nothing of when it yields or breaks. Our DFT code, VASP or ABINIT gives the forces and stresses, and our own scripts fit the constants to them. Outside our DFT code they also relax the atoms, and they correct VASP's stress for its cutoff."}, "notes": ["VASP strained the relaxed crystal, in rev-vdW-DF2."], "structure": {"cell": {"a": 4.526}, "sites": [["Hf", "4a", 0, 0, 0], ["N", "4b", 0.5, 0.5, 0.5]], "relaxed_in": "rev-vdW-DF2", "starting_structure": "a measured one from the Crystallography Open Database"}, "values": {"bulk_modulus_in_GPa": 283, "shear_modulus_in_GPa": 159, "Young's_modulus_in_GPa": 402}, "notes_on_the_results": {"notes": ["Elastic constants in GPa (atoms relaxed under strains of about 2%): C₁₁ = 622, C₁₂ = 114, C₄₄ = 115.", "A polycrystal, by Hill's mean: bulk modulus 283 GPa, shear modulus 159 GPa, Young's modulus 402 GPa, Poisson's ratio 0.26."]}, "run_times": {"this_calculation": ["The learned potential PET-OMat, finite-difference Hessian to precondition DFT's relaxation, 2 runs (2 atoms): 1 s each on 4 vCPUs (AMD EPYC).", "VASP, rev-vdW-DF2 relaxation in a fixed cell for the elastic constants, 2 runs (2 atoms, 25×25×25 k-mesh, 1 step): 78 s to 1.7 min each on 16 vCPUs.", "Together these used 48 vCPU-minutes."]}}